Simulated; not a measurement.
{"formula": "Sc4HfZr3", "space_group": "Pmn2_1", "property": "orbital make-up of the electronic states", "method": {"name": "r²SCAN, with Löwdin's projections of the states", "program": "our DFT code", "known_error": "In our tests on 61 crystals, our DFT code and VASP agreed within 0.05 eV on a centre and 1 point on a share nine times in ten, but another choice of orbitals often changes a share by 10 to 60% of itself, and typically moves a centre by 0.1 eV, or by 0.3 for an early metal's d and 0.7 for a metal's p."}, "notes": ["Our DFT code projects the states on free atoms' orbitals, made orthogonal by Löwdin's method, and our own script averages over energy, so counts and shares are approximate.", "A shell's centre is the mean energy of the middle 80% of its filled states, over all its element's atoms, and its marks are the means around their 10% and 90% points. Its count includes its share of the bonds, so a formally empty shell has one too.", "Energies are from the Fermi level, and states are counted down to −17 eV. A shell may have gaps between its marks, so its centre is a mean and needn't be a level. Weight in a distant band can pull a mark far out, and the centre too.", "Densities of states are of both spins, and are converged to about 5%, except beside narrow peaks and in dips. Those at the Fermi level are averaged over about 0.1 eV, so beside a steep edge they take in its tail.", "The rest of the states lies in shells that aren't named, such as most elements' outer s, or in no orbital, as between the atoms. Most metals' empty p shells aren't projected on, so their neighbours' counts and shares take in part of that weight.", "The d shell of Sc is wide enough to take in part of the neighbours' states, so its weight in the filled states and at the Fermi level can be too high.", "These states are calculated without spin–orbit coupling, which would split Hf 5d."], "values": {"filled_shells": {"Sc 3d": {"electrons_per_atom": 1.8, "centre_eV": -0.93, "lower_mark_eV": -2.2, "upper_mark_eV": -0.2}, "Hf 5d": {"electrons_per_atom": 3.1, "centre_eV": -1.21, "lower_mark_eV": -2.3, "upper_mark_eV": -0.2}, "Zr 4d": {"electrons_per_atom": 3.2, "centre_eV": -1.22, "lower_mark_eV": -2.4, "upper_mark_eV": -0.3}}, "states_at_the_fermi_level_per_eV_per_atom": 1.22, "mean_states_per_eV_per_atom_in_ranges_from_the_fermi_level": {"−1.5 to 0 eV": 1.26, "−0.3 to 0 eV": 1.41, "0 to 0.3 eV": 0.98, "0 to 1.5 eV": 1.34}, "shares_at_the_fermi_level_percent": {"Sc 3d": 43, "Zr 4d": 33, "Hf 5d": 11, "the rest": 13}, "states_at_the_fermi_level_per_eV_per_atom_of_its_element": {"Sc 3d": 1.04, "Hf 5d": 1.06, "Zr 4d": 1.08}}, "structure": {"cell": {"a": 10.221, "b": 6.636, "c": 5.625}, "sites": [["Sc", "2a", 0, 0.1317, 0], ["Sc", "2a", 0, 0.8665, 0.4971], ["Sc", "4b", 0.2486, 0.8677, 0.8524], ["Hf", "2a", 0, 0.6162, 0.0116], ["Zr", "2a", 0, 0.3832, 0.5109], ["Zr", "4b", 0.2498, 0.3845, 0.8369]], "relaxed_in": "r²SCAN", "starting_structure": "a calculated one from the Alexandria database"}, "ground_state": {"method": "r²SCAN", "program": "our DFT code", "energy_above_hull_meV_per_atom": 28, "magnetic_order": "none"}, "notes_on_the_results": {"notes": ["Within 1.5 eV of the Fermi level the density of states, per eV and atom and averaged over about 0.1 eV, is highest (2.13) at +1.40 eV. Within 1.5 eV of the Fermi level it is lowest (0.69) at +0.40 eV."]}, "run_times": {"this_property": ["Our DFT code, r²SCAN single point with density of states (16 atoms, 168 k-points, 840-point k-mesh for the density of states): 2.7 min on 16 vCPUs (AMD EPYC)."]}}